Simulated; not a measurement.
{"series": "Crystals of Ru with 4 ligands bound by 1 C, 2 ligands bound by 1 Ge", "what_changes": "the ligands, or the crystal's form", "about": "These values are gathered from the members' own records, and the series may have further members that aren't given here. A pair of members is compared in the methods that have both. The methods disagree on it if two put it in opposite orders, each by more than any stated margin, and it's otherwise too close to tell if one is within that margin. Signs are counted likewise. A percentage is null where the mean size is within the margin. Agreement between methods doesn't show that they're right.", "quantities": [{"quantity": "the static energy of sublimation, in kJ/mol", "methods_and_checks": ["Plane-wave PAW DFT in VASP 6.6.1, at 520 eV, without spin–orbit coupling. rev-vdW-DF2 relaxed the crystal, with its cell and in its starting symmetry unless a mode at Γ proved clearly unstable, and the free molecule. r²SCAN-D4, r²SCAN+rVV10 and, in all but the dearest crystals, PBE0-D4 are single points on those structures. The compound is taken to stay this crystal and to evaporate whole: melting, other crystal forms, the loss of a ligand and decomposition weren't calculated, so a value doesn't show that it can be sublimed. In a check against measurements, rev-vdW-DF2 met our marks for enthalpies and temperatures, but missed our mark for changes between like compounds. They're mostly halides, carbonyls, cyclopentadienyls and β-diketonates, with no amide or alkoxide. Some vibrations, single points and gases' shapes were redone after its first scores. On 69 measured crystals the enthalpy's mean error was 13% in rev-vdW-DF2, 13% in r²SCAN-D4, 19% in r²SCAN+rVV10 and 11% in PBE0-D4, with biases of +8%, +3%, +17% and +3%. Part of that is the measurements', as two of one compound differ by 13% on average, in the 39 that have several. In rev-vdW-DF2 the change between 92 like pairs was off by 14 kJ/mol (81% of its mean size), with the right sign in 40 of the 53 changes of 10 kJ/mol or more. On 29, the kelvins at which a measured pressure is reached were off by 8%, 12%, 8% and 12%, in that order of methods, and the pressures by a mean 1.0, 1.6, 1.0 and 1.7 powers of ten. For the 16 metal-organics, hypothetical packings included, log10 of the calculated pressure over the measured one averaged +1.2, +1.9, +0.1 and +2.4, and 9 M(acac)3's entropies of sublimation were 12 to 20% too high, which r²SCAN+rVV10's high enthalpies offset. Hypothetical packings were off by 24% in 25 enthalpies and 15% in 6 temperatures, in rev-vdW-DF2. The worst temperature, ZrBr4's, was off by -44%."], "members": [{"member": "Ru(GeCl3)2(CO)4 (GeCl3 is [Cl][Ge-]([Cl])[Cl]) in P2_1, COD 4343636", "rev-vdW-DF2": 107.5, "r²SCAN-D4": 101.0, "r²SCAN+rVV10": 114.1, "PBE0-D4": 113.1}, {"member": "Ru(GeCl3)2(CO)4 (GeCl3 is [Cl][Ge-]([Cl])[Cl]) in P2_1/c, COD 4343637", "note": "Free Ru(GeCl3)2(CO)4 has 2 modes under 15 cm⁻¹ in size. Unless it's only a group's turning, such a mode swings too far in the harmonic model, and each may overstate the pressure two to four times.", "rev-vdW-DF2": 118.0, "r²SCAN-D4": 108.8, "r²SCAN+rVV10": 124.2, "PBE0-D4": 120.9}], "agreement": {"margin": 2.0, "all methods": {"on_each_member's_sign": {"agree": 2, "disagree": 0}, "on_each_pair's_order": {"agree": 1, "disagree": 0}}, "r²SCAN-D4 against rev-vdW-DF2": {"on_each_member's_sign": {"agree": 2, "disagree": 0}, "on_each_pair's_order": {"agree": 1, "disagree": 0}, "mean_difference": -7.85, "mean_absolute_difference_as_percent_of_the_mean_size": 7.0, "mean_absolute_difference_in_changes_between_members_as_percent_of_their_mean_size": 25.7}, "r²SCAN+rVV10 against rev-vdW-DF2": {"on_each_member's_sign": {"agree": 2, "disagree": 0}, "on_each_pair's_order": {"agree": 1, "disagree": 0}, "mean_difference": 6.4, "mean_absolute_difference_as_percent_of_the_mean_size": 5.7, "mean_absolute_difference_in_changes_between_members_as_percent_of_their_mean_size": 3.8}, "PBE0-D4 against rev-vdW-DF2": {"on_each_member's_sign": {"agree": 2, "disagree": 0}, "on_each_pair's_order": {"agree": 1, "disagree": 0}, "mean_difference": 4.25, "mean_absolute_difference_as_percent_of_the_mean_size": 3.8, "mean_absolute_difference_in_changes_between_members_as_percent_of_their_mean_size": 25.7}}}]}